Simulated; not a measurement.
{"material": "amorphous SiO₂/largely crystalline HfO₂ with an oxide layer of 75% Eu and 25% Ga", "family": "dipole layers between amorphous silica and largely crystalline hafnia", "design": {"dopant": "Ga", "codopant": "Eu", "share": 75}, "added_cations_1e14_per_cm2": {"Eu": 5.44, "Ga": 1.81}, "method": "Learned potentials made this structure. NEP89 quenched the two films, and PET-MAD relaxed them, and then, with every mass set to 25 u, melted the middle of the stack at 5000 K, held it at 3200 K for 4.5 ps, cooled it to 1400 K in 9 ps and then to 100 K, and relaxed it. r²SCAN in VASP at 420 eV (PAW, Γ point, dipole correction) then relaxed it for up to 12 steps, towards 0.12 eV/Å. Atoms tagged 0 stayed where the potentials put them, and those tagged 2 moved as one body. A threshold shift is the vacuum step of a blank, which is the same stack with a layer of HfO₂, less this stack's. The learned potential is poor for open 4f shells, so it melted Y in place of Eu, and only the DFT relaxation tells the two apart. There Eu is trivalent, with its 4f electrons held in the core, so their levels are left out of the gap. Our DFT code has no PAW file of Eu, Gd or Yb with 4f in the core, so VASP calculated these cells. The undoped ones are our DFT code's.", "check_against_measurements": "This method missed its check: for six elements, differences between mean shifts were 0.32 V off, where 0.25 was allowed and predicting no change gives 0.44. That supports a large change's direction, and not its size. The other quantities are unchecked. No measured shift was compared for Eu. No measured shift was compared for Ga.", "limits": "There is no silicon channel, gate metal or fixed charge, and the layer was put at the interface by hand. The potentials have no explicit long-range electrostatics. PET-MAD's energies favour large dipoles more than r²SCAN's do, so it probably exaggerates differences between layers. The slab's free faces can set its gap. The melt's height is fixed by an assumed volume for each oxide, which the added thickness mostly repeats.", "note": "This is one small glass. Its step scatters from glass to glass by 0.6 to 1.2 V, depending on the layer, so only the mean of many is a prediction. A state's shares are of its weight inside VASP's PAW spheres, and another division would give other shares.", "zero_of_the_shifts": "The blank only adds HfO₂ to HfO₂, which should shift nothing, yet its vacuum step lies 0.26 ± 0.05 V from that of the stack with no layer, for an unknown cause. So the zero of these shifts is unsure by about that much, and those from the blank were mostly more negative than the measured ones.", "threshold_shift_of_all_cells_V": {"mean": -0.338, "standard_error": 0.074, "cells": 128, "mean_from_the_stack_with_no_layer": -0.073}, "r2SCAN": {"vacuum_step_hafnia_less_silica_eV": -0.001, "slab_gap_eV": 3.857, "highest_filled_state_shares": {"Si": 0.0, "O": 0.95, "Hf": 0.05, "Eu": 0.0, "Ga": 0.0}, "lowest_empty_state_shares": {"Si": 0.07, "O": 0.28, "Hf": 0.1, "Eu": 0.44, "Ga": 0.1}, "threshold_shift_V": -1.974, "largest_force_left_eV_per_angstrom": 0.148, "dopants": {"Eu": {"effective_coordination_number": 5.35, "oxygen_bond_angstrom": 2.343, "share_of_its_oxygens_on_Si": 0.46, "share_of_its_oxygens_on_Hf": 0.5}, "Ga": {"effective_coordination_number": 4.39, "oxygen_bond_angstrom": 1.92, "share_of_its_oxygens_on_Si": 0.33, "share_of_its_oxygens_on_Hf": 0.67}}, "Si_O_Si_bridges": 41, "oxygens_on_one_Si": 14, "O_O_bonds": 0}, "structure_from_the_learned_potentials": {"cell_angstrom": [10.5, 10.5, 29.0], "elements": "Si Si O O O Si O Si Si O O Si O O Si O O O O O O Si O O Si Si Si Si O O O Si O O O O Si O Si O O O O O Si O O O Si O O Si O Si O O Si O O O Si O Si O O O O O Si O Si O O O O Hf O Hf O Hf O O Hf O Hf Hf O O Hf O O O Hf O Hf O Hf O O O Hf O Hf O Hf Hf O Hf O O O O O O O O O O O O Hf O O O O Hf Hf O O Hf O O O Hf Hf Hf O Hf O O Hf O O O Eu Eu Eu Eu Ga O O O O O O O Eu O Ga O O O Eu O", "tags": "01101100010001111011011010111101100111011111110010010011101000001100010021211111222212222112121221111122111221211121212122121212122221222111221111111111111111111111", "positions_angstrom": [[5.265, 9.789, 6.146], [7.544, 5.768, 9.203], [1.428, 5.47, 13.398], [4.364, 3.748, 6.551], [8.598, 5.238, 10.335], [1.946, 5.555, 11.886], [2.082, 4.79, 7.202], [4.171, 7.804, 8.16], [0.012, 1.104, 6.873], [3.231, 9.57, 11.92], [4.382, 6.175, 7.879], [0.307, 8.926, 5.882], [2.952, 1.602, 7.356], [9.412, 5.71, 14.404], [8.887, 9.351, 11.097], [7.312, 9.884, 14.781], [9.788, 9.038, 12.418], [5.263, 8.869, 7.524], [9.796, 3.005, 10.949], [2.03, 9.668, 16.295], [6.665, 4.502, 8.672], [3.695, 8.121, 11.286], [1.798, 2.935, 9.097], [0.81, 10.486, 5.985], [0.483, 6.212, 14.464], [8.231, 9.89, 6.119], [2.603, 5.17, 16.2], [6.607, 7.406, 11.571], [3.026, 4.387, 11.695], [1.413, 0.841, 12.156], [0.596, 0.721, 8.371], [8.516, 2.034, 11.316], [10.166, 10.459, 15.264], [3.448, 6.298, 5.51], [4.139, 8.991, 5.22], [8.857, 0.477, 11.0], [2.816, 0.643, 11.451], [7.388, 2.38, 10.185], [2.056, 1.378, 8.689], [2.531, 7.051, 11.634], [9.272, 8.494, 9.725], [2.525, 5.003, 17.822], [6.603, 6.777, 10.062], [8.039, 2.439, 12.844], [10.016, 4.447, 10.251], [3.888, 1.832, 11.759], [1.498, 8.148, 5.091], [10.365, 4.466, 8.678], [0.642, 0.016, 16.576], [6.758, 9.815, 5.46], [2.825, 8.132, 7.301], [6.186, 3.223, 9.548], [8.307, 6.558, 7.971], [2.994, 7.885, 5.694], [3.939, 8.16, 9.7], [2.794, 0.532, 9.824], [4.275, 3.394, 11.924], [8.932, 0.849, 6.51], [7.386, 8.832, 11.533], [9.318, 9.075, 5.192], [3.603, 5.219, 6.771], [0.397, 2.699, 6.763], [4.455, 2.186, 7.158], [5.073, 0.924, 6.321], [5.373, 3.822, 10.821], [0.669, 5.321, 10.948], [5.297, 2.321, 8.557], [10.45, 8.149, 7.3], [1.056, 3.74, 7.871], [5.064, 7.672, 11.998], [9.045, 8.014, 8.13], [8.076, 9.159, 7.552], [2.117, 5.635, 23.85], [2.009, 1.543, 19.505], [9.113, 5.635, 23.846], [5.51, 6.322, 16.584], [8.738, 3.504, 15.979], [3.869, 5.143, 19.552], [9.109, 5.286, 18.007], [7.564, 0.467, 19.579], [9.106, 2.825, 23.906], [2.112, 0.384, 23.856], [0.364, 1.676, 23.484], [0.368, 0.423, 21.9], [9.05, 3.106, 17.982], [9.12, 9.514, 22.386], [9.118, 0.386, 23.857], [0.363, 3.149, 22.097], [3.865, 6.924, 23.482], [3.503, 0.95, 14.468], [0.563, 7.166, 18.688], [5.614, 8.074, 23.909], [7.495, 5.419, 19.733], [5.61, 0.384, 23.842], [9.158, 8.093, 18.434], [7.373, 0.417, 21.9], [2.116, 4.262, 22.378], [7.256, 3.731, 18.592], [2.047, 4.759, 20.314], [4.01, 9.827, 18.382], [5.665, 2.758, 17.787], [9.21, 9.645, 20.219], [9.11, 4.26, 22.38], [7.351, 5.671, 21.9], [0.204, 5.408, 19.642], [3.941, 0.829, 19.756], [0.47, 7.802, 14.363], [5.608, 4.264, 22.382], [2.117, 2.827, 23.906], [5.847, 2.37, 15.702], [2.115, 8.077, 23.908], [7.447, 9.345, 18.382], [3.904, 3.081, 19.164], [7.632, 1.444, 17.543], [7.369, 8.395, 22.097], [9.127, 4.293, 20.32], [5.61, 5.632, 23.86], [9.272, 1.629, 19.515], [3.853, 0.415, 21.894], [0.091, 9.751, 17.973], [5.616, 9.506, 22.379], [5.608, 2.825, 23.906], [8.893, 6.901, 19.977], [3.866, 8.391, 22.089], [8.876, 7.501, 16.496], [3.86, 1.675, 23.476], [2.234, 2.844, 17.891], [3.862, 3.139, 22.081], [5.655, 4.756, 20.337], [7.364, 6.924, 23.484], [0.368, 8.395, 22.087], [0.369, 5.672, 21.895], [7.358, 3.145, 22.087], [0.356, 0.41, 19.839], [0.368, 6.928, 23.478], [2.117, 9.513, 22.38], [3.869, 5.668, 21.898], [5.579, 8.484, 18.715], [5.046, 4.694, 17.594], [5.658, 9.702, 20.31], [7.36, 1.678, 23.478], [9.12, 8.074, 23.909], [5.821, 1.538, 19.478], [6.634, 6.748, 18.379], [1.063, 9.794, 13.563], [2.248, 8.413, 18.377], [7.368, 4.503, 13.627], [8.55, 8.247, 14.354], [4.187, 2.592, 14.81], [1.994, 9.591, 20.206], [3.989, 7.123, 18.964], [1.087, 5.682, 15.877], [3.901, 1.567, 17.334], [4.957, 3.635, 13.399], [5.265, 8.346, 16.674], [2.858, 3.595, 15.78], [4.227, 10.306, 16.087], [0.808, 1.545, 17.043], [8.76, 5.548, 16.224], [6.975, 5.662, 15.458], [7.272, 6.505, 12.739], [0.457, 3.659, 18.501], [7.905, 1.304, 15.301], [3.716, 6.191, 15.668]]}, "structure_after_r2SCAN": {"cell_angstrom": [10.5, 10.5, 29.0], "elements": "Si Si O O O Si O Si Si O O Si O O Si O O O O O O Si O O Si Si Si Si O O O Si O O O O Si O Si O O O O O Si O O O Si O O Si O Si O O Si O O O Si O Si O O O O O Si O Si O O O O Hf O Hf O Hf O O Hf O Hf Hf O O Hf O O O Hf O Hf O Hf O O O Hf O Hf O Hf Hf O Hf O O O O O O O O O O O O Hf O O O O Hf Hf O O Hf O O O Hf Hf Hf O Hf O O Hf O O O Eu Eu Eu Eu Ga O O O O O O O Eu O Ga O O O Eu O", "tags": "01101100010001111011011010111101100111011111110010010011101000001100010021211111222212222112121221111122111221211121212122121212122221222111221111111111111111111111", "positions_angstrom": [[5.265, 9.789, 6.146], [7.564, 5.757, 9.202], [1.591, 5.001, 13.265], [4.364, 3.748, 6.551], [8.6, 5.178, 10.361], [2.076, 5.403, 11.795], [2.082, 4.79, 7.202], [4.171, 7.804, 8.16], [0.012, 1.104, 6.873], [3.202, 9.465, 11.82], [4.382, 6.175, 7.879], [0.307, 8.926, 5.882], [2.952, 1.602, 7.356], [9.459, 5.088, 14.076], [8.942, 9.282, 11.036], [6.981, 9.5, 14.705], [9.766, 8.913, 12.362], [5.263, 8.869, 7.524], [9.873, 2.972, 10.918], [1.928, 9.103, 15.811], [6.665, 4.502, 8.672], [3.72, 8.032, 11.279], [1.805, 2.936, 9.092], [0.81, 10.486, 5.985], [0.482, 5.694, 14.235], [8.231, 9.89, 6.119], [2.536, 4.543, 15.961], [6.648, 7.479, 11.523], [3.264, 4.386, 11.389], [1.376, 0.678, 12.177], [0.596, 0.721, 8.371], [8.635, 1.897, 11.112], [9.983, 9.856, 15.089], [3.448, 6.298, 5.51], [4.139, 8.991, 5.22], [9.042, 0.379, 10.776], [2.763, 0.548, 11.44], [7.597, 2.285, 9.892], [2.056, 1.378, 8.689], [2.591, 6.954, 11.719], [9.325, 8.384, 9.703], [2.508, 4.357, 17.573], [6.614, 6.757, 10.052], [8.027, 2.176, 12.598], [10.058, 4.43, 10.251], [3.842, 1.756, 11.638], [1.498, 8.148, 5.091], [10.365, 4.466, 8.678], [0.573, -0.624, 16.322], [6.758, 9.815, 5.46], [2.825, 8.132, 7.301], [6.306, 3.149, 9.496], [8.307, 6.558, 7.971], [2.994, 7.885, 5.694], [3.938, 8.073, 9.7], [2.742, 0.474, 9.802], [4.344, 3.265, 11.863], [8.932, 0.849, 6.51], [7.366, 8.918, 11.356], [9.318, 9.075, 5.192], [3.603, 5.219, 6.771], [0.397, 2.699, 6.763], [4.455, 2.186, 7.158], [5.073, 0.924, 6.321], [5.68, 3.6, 10.953], [0.751, 5.295, 10.887], [5.297, 2.321, 8.557], [10.45, 8.149, 7.3], [1.056, 3.74, 7.871], [5.109, 7.676, 11.994], [9.045, 8.014, 8.13], [8.076, 9.159, 7.552], [2.154, 4.869, 23.492], [2.023, 0.85, 19.232], [9.149, 4.869, 23.489], [5.522, 5.588, 16.286], [8.889, 2.894, 15.828], [3.892, 4.461, 19.264], [9.135, 4.681, 17.77], [7.588, -0.259, 19.258], [9.142, 2.059, 23.548], [2.148, -0.382, 23.498], [0.4, 0.91, 23.126], [0.404, -0.343, 21.543], [9.089, 2.431, 17.829], [9.156, 8.748, 22.029], [9.154, -0.38, 23.5], [0.4, 2.383, 21.74], [3.901, 6.158, 23.125], [3.593, 0.37, 14.141], [0.605, 6.506, 18.477], [5.651, 7.308, 23.552], [7.518, 4.727, 19.422], [5.647, -0.382, 23.485], [9.202, 7.347, 18.218], [7.409, -0.349, 21.542], [2.152, 3.496, 22.021], [7.261, 3.07, 18.277], [2.081, 4.014, 19.995], [4.121, 9.115, 17.936], [5.637, 2.091, 17.587], [9.252, 8.894, 19.878], [9.147, 3.494, 22.023], [7.387, 4.905, 21.542], [0.25, 4.727, 19.36], [3.918, 0.026, 19.387], [0.436, 7.272, 14.047], [5.644, 3.498, 22.025], [2.154, 2.061, 23.549], [5.779, 1.679, 15.504], [2.151, 7.311, 23.55], [7.49, 8.633, 18.06], [3.915, 2.402, 18.882], [7.675, 0.791, 17.285], [7.406, 7.629, 21.74], [9.15, 3.548, 19.958], [5.646, 4.866, 23.503], [9.319, 0.87, 19.238], [3.889, -0.351, 21.537], [0.126, 9.016, 17.673], [5.652, 8.74, 22.021], [5.644, 2.059, 23.549], [8.91, 6.191, 19.757], [3.902, 7.625, 21.732], [8.932, 6.829, 16.234], [3.896, 0.909, 23.118], [2.241, 2.163, 17.653], [3.898, 2.373, 21.724], [5.683, 4.035, 19.996], [7.4, 6.158, 23.126], [0.404, 7.629, 21.73], [0.406, 4.906, 21.538], [7.394, 2.379, 21.73], [0.417, -0.346, 19.506], [0.404, 6.162, 23.12], [2.153, 8.747, 22.023], [3.906, 4.902, 21.541], [5.63, 7.765, 18.354], [5.018, 3.988, 17.291], [5.67, 8.925, 19.968], [7.397, 0.912, 23.121], [9.156, 7.309, 23.552], [5.815, 0.769, 19.174], [6.67, 6.02, 18.041], [1.25, 9.372, 13.485], [2.323, 7.676, 17.808], [7.412, 4.346, 13.103], [8.562, 7.968, 14.32], [4.13, 2.049, 14.606], [2.121, 8.898, 19.792], [4.064, 6.41, 18.606], [1.04, 5.166, 15.677], [3.883, 0.896, 17.061], [4.873, 3.383, 13.392], [5.349, 7.586, 16.304], [2.731, 2.966, 15.513], [4.794, 9.777, 15.644], [0.765, 0.879, 16.841], [8.819, 4.854, 15.954], [7.007, 4.954, 15.157], [7.369, 6.591, 12.659], [0.484, 3.005, 18.22], [7.948, 0.946, 15.01], [3.67, 5.559, 15.455]]}, "run_times": ["melt and quench of 2 cells with the learned potential PET-MAD, 64 runs (164 atoms): 2,820 to 4,438 s each on 4 vCPUs (AMD EPYC, Intel Xeon).", "r²SCAN relaxation in VASP, 128 runs (164 atoms): 998 to 4,667 s each on 16 vCPUs (AMD EPYC, Intel Xeon).", "HSE06 single point in VASP, 4 runs (164 atoms): 1,735 to 1,908 s each on 16 vCPUs (AMD EPYC, Intel Xeon)."]}